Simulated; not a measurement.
{"material": "amorphous SiO₂/largely crystalline HfO₂ with an oxide layer of 50% La and 50% Lu", "family": "dipole layers between amorphous silica and largely crystalline hafnia", "design": {"dopant": "La", "codopant": "Lu", "share": 50}, "added_cations_1e14_per_cm2": {"La": 3.63, "Lu": 3.63}, "method": "Learned potentials made this structure. NEP89 quenched the two films, and PET-MAD relaxed them, and then, with every mass set to 25 u, melted the middle of the stack at 5000 K, held it at 3200 K for 4.5 ps, cooled it to 1400 K in 9 ps and then to 100 K, and relaxed it. r²SCAN at 500 eV (PAW, Γ point, dipole correction) then relaxed it for up to 12 steps, towards 0.12 eV/Å. Atoms tagged 0 stayed where the potentials put them, and those tagged 2 moved as one body. The undoped stacks' and crystalline oxides' values were calculated beforehand in the DFT code, with the same PAW files. A threshold shift is the vacuum step of a blank, which is the same stack with a layer of HfO₂, less this stack's.", "check_against_measurements": "This method missed its check: for six elements, differences between mean shifts were 0.32 V off, where 0.25 was allowed and predicting no change gives 0.44. That supports a large change's direction, and not its size. The other quantities are unchecked. No measured shift was compared for Lu.", "limits": "There is no silicon channel, gate metal or fixed charge, and the layer was put at the interface by hand. The potentials have no explicit long-range electrostatics. PET-MAD's energies favour large dipoles more than r²SCAN's do, so it probably exaggerates differences between layers. The slab's free faces can set its gap. The melt's height is fixed by an assumed volume for each oxide, which the added thickness mostly repeats.", "note": "This is one small glass. Its step scatters from glass to glass by 0.6 to 1.2 V, depending on the layer, so only the mean of many is a prediction. A state's shares are as the DFT code divides it among the atoms, and another division would give other shares.", "zero_of_the_shifts": "The blank only adds HfO₂ to HfO₂, which should shift nothing, yet its vacuum step lies 0.26 ± 0.05 V from that of the stack with no layer, for an unknown cause. So the zero of these shifts is unsure by about that much, and those from the blank were mostly more negative than the measured ones.", "threshold_shift_of_all_cells_V": {"mean": -0.413, "standard_error": 0.068, "cells": 128, "mean_from_the_stack_with_no_layer": -0.148}, "r2SCAN": {"vacuum_step_hafnia_less_silica_eV": -2.382, "slab_gap_eV": 3.656, "highest_filled_state_shares": {"O": 0.94, "Si": 0.03, "Hf": 0.0, "Lu": 0.03, "La": 0.01}, "lowest_empty_state_shares": {"O": 0.4, "Si": 0.0, "Hf": 0.6, "Lu": 0.0, "La": 0.0}, "threshold_shift_V": 0.738, "largest_force_left_eV_per_angstrom": 0.08, "dopants": {"La": {"effective_coordination_number": 5.22, "oxygen_bond_angstrom": 2.4, "share_of_its_oxygens_on_Si": 0.32, "share_of_its_oxygens_on_Hf": 0.63}, "Lu": {"effective_coordination_number": 5.15, "oxygen_bond_angstrom": 2.195, "share_of_its_oxygens_on_Si": 0.56, "share_of_its_oxygens_on_Hf": 0.39}}, "Si_O_Si_bridges": 42, "oxygens_on_one_Si": 12, "O_O_bonds": 0}, "structure_from_the_learned_potentials": {"cell_angstrom": [10.5, 10.5, 29.0], "elements": "O Si Si O O Si Si O O Si O O Si O O O O O Si O O O O O O O O O Si O O Si O O O Si Si O O O Si O O O Si O O Si O O Si Si Si O Si O O O O Si O O Si Si Si O Si Si O O O O O O Hf O Hf Hf O O O O Hf Hf O Hf O O O O O O Hf Hf O O Hf Hf O O Hf O O Hf Hf O O O O Hf Hf O O Hf O O Hf O O O O O Hf O O Hf O Hf O Hf O O O O Hf O O O Hf O O O O Hf Lu O O O O O Lu O O O Lu O La O La La O Lu La O", "tags": "01110100000101101000111101010101000000001111011110100011100101011101100111221122212122111222121122112212222111121121112212121211122222121122112111111111111111111111", "positions_angstrom": [[0.079, 10.281, 7.598], [4.952, 10.281, 12.757], [7.634, 5.61, 10.609], [0.698, 3.616, 9.745], [1.404, 2.57, 7.394], [7.049, 3.102, 9.064], [5.028, 10.358, 6.962], [2.867, 2.865, 5.284], [10.083, 4.404, 7.617], [9.795, 4.608, 6.006], [2.537, 8.238, 8.366], [6.119, 1.883, 9.699], [1.362, 2.436, 5.772], [1.866, 8.198, 12.268], [4.714, 10.484, 11.135], [9.0, 10.304, 5.438], [7.358, 7.229, 10.314], [5.268, 10.115, 8.541], [1.043, 3.939, 8.194], [8.203, 4.44, 5.655], [8.766, 9.019, 8.851], [7.455, 5.466, 12.202], [9.164, 5.265, 10.232], [0.84, 9.28, 9.937], [4.459, 1.349, 6.658], [0.303, 0.186, 12.418], [0.972, 0.906, 5.382], [7.034, 9.957, 10.419], [0.024, 10.211, 5.96], [8.144, 8.873, 17.277], [4.045, 9.175, 6.429], [4.834, 2.834, 13.295], [6.815, 3.069, 7.438], [0.403, 8.743, 5.439], [2.076, 5.134, 7.799], [9.358, 0.05, 8.65], [3.682, 5.298, 8.021], [0.218, 3.483, 5.245], [10.279, 6.094, 5.556], [7.656, 1.917, 5.319], [3.879, 5.217, 11.365], [6.407, 9.59, 13.056], [6.431, 2.861, 13.393], [4.242, 3.741, 12.068], [0.621, 7.326, 6.179], [3.884, 5.248, 9.682], [3.94, 9.342, 13.61], [5.748, 0.307, 9.925], [4.846, 6.312, 12.023], [2.228, 7.192, 5.968], [10.423, 10.033, 11.025], [4.264, 2.882, 6.13], [7.805, 0.562, 6.184], [8.265, 0.832, 7.729], [9.685, 3.705, 10.407], [6.684, 4.58, 9.724], [8.59, 2.88, 9.483], [6.435, 10.212, 6.18], [4.238, 3.925, 7.387], [9.977, 7.442, 14.052], [4.31, 6.599, 7.267], [0.993, 6.787, 10.188], [3.308, 7.849, 6.977], [1.347, 6.778, 11.792], [1.098, 7.924, 9.048], [9.735, 0.677, 10.07], [7.058, 3.302, 5.867], [8.005, 8.693, 10.223], [2.354, 5.514, 11.907], [5.545, 3.432, 5.25], [0.199, 7.421, 7.764], [9.586, 3.282, 11.943], [6.743, 7.498, 19.628], [5.295, 5.462, 18.181], [4.237, 3.747, 22.229], [0.355, 3.75, 23.703], [8.683, 3.148, 18.323], [1.279, 7.083, 16.93], [5.653, 5.502, 21.746], [3.123, 5.497, 21.941], [2.797, 0.246, 23.752], [8.358, 7.712, 13.944], [6.901, 1.996, 23.329], [10.472, 5.561, 19.587], [8.374, 5.498, 21.941], [6.902, 8.996, 23.329], [1.697, 0.285, 19.592], [8.294, 5.368, 18.91], [2.249, 8.089, 15.467], [8.046, 7.246, 23.753], [5.606, 3.75, 23.701], [5.65, 2.0, 21.744], [3.286, 5.612, 19.149], [1.652, 8.995, 23.331], [6.892, 5.475, 14.863], [8.407, 1.264, 17.798], [1.652, 5.496, 23.332], [4.238, 7.248, 22.23], [0.241, 2.307, 17.966], [6.898, 3.282, 19.451], [1.652, 1.996, 23.329], [0.356, 0.25, 23.702], [4.423, 0.278, 20.126], [9.489, 3.747, 22.229], [9.488, 7.249, 22.229], [0.355, 7.252, 23.705], [0.401, 2.001, 21.746], [8.294, 0.404, 15.308], [2.866, 5.827, 17.186], [6.986, 0.209, 16.898], [6.461, 5.307, 19.749], [3.124, 8.996, 21.941], [8.457, 3.92, 16.534], [8.212, 8.844, 19.256], [8.047, 0.246, 23.752], [9.818, 3.652, 20.069], [4.088, 8.831, 15.719], [1.763, 4.375, 19.599], [2.796, 7.244, 23.754], [3.123, 1.999, 21.94], [1.662, 7.049, 19.247], [8.373, 8.998, 21.941], [5.07, 8.917, 19.507], [2.798, 3.746, 23.755], [4.199, 7.143, 20.156], [9.487, 0.248, 22.228], [2.166, 0.41, 15.63], [5.097, 2.111, 19.4], [5.68, 1.803, 17.522], [4.237, 0.248, 22.228], [5.605, 0.252, 23.702], [0.403, 5.502, 21.747], [8.374, 1.998, 21.939], [5.605, 7.25, 23.705], [0.857, 9.058, 19.713], [0.402, 9.0, 21.745], [0.457, 8.804, 17.728], [4.226, 8.74, 17.748], [6.902, 5.496, 23.331], [5.652, 9.0, 21.746], [6.646, 10.104, 18.973], [4.443, 3.978, 20.117], [8.048, 3.746, 23.754], [1.423, 2.296, 19.487], [3.812, 1.611, 16.277], [4.169, 3.216, 14.797], [9.647, 7.433, 20.087], [4.43, 1.253, 13.258], [0.022, 6.555, 12.797], [5.21, 7.355, 15.191], [8.491, 9.877, 13.498], [10.38, 9.004, 14.376], [3.222, 2.267, 18.399], [9.594, 10.167, 19.939], [6.338, 7.01, 13.301], [10.327, 6.629, 15.408], [10.402, 0.312, 16.638], [9.139, 8.983, 11.421], [4.832, 5.182, 15.9], [8.323, 3.875, 13.742], [10.483, 5.698, 17.643], [1.804, 9.705, 13.68], [8.296, 6.229, 16.632], [5.231, 0.006, 15.823]]}, "structure_after_r2SCAN": {"cell_angstrom": [10.5, 10.5, 29.0], "elements": "O Si Si O O Si Si O O Si O O Si O O O O O Si O O O O O O O O O Si O O Si O O O Si Si O O O Si O O O Si O O Si O O Si Si Si O Si O O O O Si O O Si Si Si O Si Si O O O O O O Hf O Hf Hf O O O O Hf Hf O Hf O O O O O O Hf Hf O O Hf Hf O O Hf O O Hf Hf O O O O Hf Hf O O Hf O O Hf O O O O O Hf O O Hf O Hf O Hf O O O O Hf O O O Hf O O O O Hf Lu O O O O O Lu O O O Lu O La O La La O Lu La O", "tags": "01110100000101101000111101010101000000001111011110100011100101011101100111221122212122111222121122112212222111121121112212121211122222121122112111111111111111111111", "positions_angstrom": [[0.079, 10.281, 7.598], [4.976, 10.26, 12.693], [7.671, 5.598, 10.583], [0.717, 3.602, 9.742], [1.404, 2.57, 7.394], [7.066, 3.11, 9.051], [5.028, 10.358, 6.962], [2.867, 2.865, 5.284], [10.083, 4.404, 7.617], [9.795, 4.608, 6.006], [2.537, 8.238, 8.366], [6.143, 1.894, 9.692], [1.362, 2.436, 5.772], [1.932, 8.131, 12.177], [4.731, 10.504, 11.089], [9.0, 10.304, 5.438], [7.37, 7.235, 10.351], [5.268, 10.115, 8.541], [1.043, 3.939, 8.194], [8.203, 4.44, 5.655], [8.772, 9.01, 8.825], [7.482, 5.437, 12.165], [9.2, 5.255, 10.219], [0.864, 9.264, 9.904], [4.459, 1.349, 6.658], [0.391, 0.193, 12.345], [0.972, 0.906, 5.382], [7.069, 9.971, 10.391], [0.024, 10.211, 5.96], [8.24, 8.926, 16.979], [4.045, 9.175, 6.429], [4.757, 2.761, 13.156], [6.815, 3.069, 7.438], [0.403, 8.743, 5.439], [2.076, 5.134, 7.799], [9.358, 0.05, 8.65], [3.682, 5.298, 8.021], [0.218, 3.483, 5.245], [10.279, 6.094, 5.556], [7.656, 1.917, 5.319], [3.83, 5.126, 11.335], [6.453, 9.636, 12.986], [6.35, 2.764, 13.226], [4.138, 3.589, 11.9], [0.621, 7.326, 6.179], [3.888, 5.261, 9.674], [4.004, 9.239, 13.479], [5.781, 0.323, 9.895], [4.803, 6.133, 12.123], [2.228, 7.192, 5.968], [10.471, 10.038, 10.972], [4.264, 2.882, 6.13], [7.805, 0.562, 6.184], [8.265, 0.832, 7.729], [9.705, 3.69, 10.393], [6.709, 4.6, 9.686], [8.605, 2.88, 9.467], [6.435, 10.212, 6.18], [4.238, 3.925, 7.387], [9.976, 7.459, 13.923], [4.31, 6.599, 7.267], [1.01, 6.742, 10.129], [3.308, 7.849, 6.977], [1.356, 6.729, 11.721], [1.108, 7.906, 9.028], [9.754, 0.684, 10.056], [7.058, 3.302, 5.867], [8.023, 8.695, 10.199], [2.309, 5.429, 11.886], [5.545, 3.432, 5.25], [0.199, 7.421, 7.764], [9.61, 3.229, 11.917], [6.849, 7.479, 19.287], [5.364, 5.425, 17.878], [4.345, 3.709, 21.963], [0.463, 3.711, 23.437], [8.775, 3.156, 18.054], [1.295, 7.014, 16.714], [5.761, 5.464, 21.48], [3.231, 5.458, 21.675], [2.905, 0.207, 23.485], [8.364, 7.746, 13.853], [7.009, 1.958, 23.063], [10.538, 5.526, 19.338], [8.482, 5.459, 21.675], [7.01, 8.957, 23.063], [1.735, 0.255, 19.231], [8.359, 5.329, 18.664], [2.305, 7.98, 15.267], [8.154, 7.207, 23.487], [5.714, 3.712, 23.435], [5.758, 1.961, 21.478], [3.361, 5.572, 18.901], [1.76, 8.956, 23.065], [6.883, 5.452, 14.733], [8.489, 1.256, 17.641], [1.76, 5.457, 23.066], [4.346, 7.209, 21.964], [0.334, 2.324, 17.683], [6.97, 3.271, 19.188], [1.76, 1.958, 23.063], [0.464, 0.211, 23.436], [4.518, 0.244, 19.873], [9.597, 3.708, 21.963], [9.596, 7.21, 21.963], [0.463, 7.213, 23.439], [0.509, 1.962, 21.48], [8.38, 0.562, 15.098], [2.865, 5.734, 16.972], [7.077, 0.252, 16.66], [6.509, 5.286, 19.465], [3.232, 8.958, 21.675], [8.536, 3.884, 16.26], [8.316, 8.848, 18.959], [8.155, 0.207, 23.486], [9.911, 3.604, 19.819], [4.105, 8.826, 15.599], [1.848, 4.334, 19.37], [2.904, 7.205, 23.488], [3.231, 1.96, 21.674], [1.737, 7.0, 19.017], [8.482, 8.959, 21.675], [5.17, 8.88, 19.262], [2.906, 3.708, 23.489], [4.337, 7.073, 19.905], [9.595, 0.209, 21.962], [2.268, 0.282, 15.52], [5.19, 2.09, 19.142], [5.763, 1.813, 17.273], [4.345, 0.209, 21.962], [5.713, 0.213, 23.436], [0.511, 5.463, 21.481], [8.482, 1.96, 21.673], [5.713, 7.212, 23.438], [0.955, 9.01, 19.45], [0.51, 8.962, 21.479], [0.44, 8.718, 17.522], [4.144, 8.686, 17.618], [7.01, 5.457, 23.065], [5.76, 8.962, 21.48], [6.722, 10.07, 18.697], [4.538, 3.96, 19.858], [8.156, 3.707, 23.488], [1.489, 2.286, 19.218], [3.87, 1.578, 16.068], [4.095, 3.217, 14.624], [9.725, 7.407, 19.829], [4.34, 1.176, 13.246], [-0.004, 6.578, 12.669], [5.349, 7.436, 15.122], [8.533, 9.914, 13.371], [10.419, 9.006, 14.25], [3.308, 2.255, 18.167], [9.682, 10.145, 19.709], [6.371, 7.021, 13.178], [10.318, 6.619, 15.257], [10.484, 0.287, 16.471], [9.182, 8.992, 11.375], [4.733, 5.248, 15.593], [8.275, 3.738, 13.693], [10.553, 5.571, 17.413], [1.872, 9.656, 13.55], [8.25, 6.244, 16.423], [5.286, -0.044, 15.681]]}, "run_times": ["melt and quench of 2 cells with the learned potential PET-MAD, 64 runs (164 atoms): 2,017 to 5,329 s each on 4 vCPUs (AMD EPYC, Intel Xeon).", "r²SCAN relaxation, 128 runs (164 atoms): 129 to 757 s each on 16 vCPUs (AMD EPYC, Intel Xeon).", "HSE06 single point, 4 runs (164 atoms): 446 to 732 s each on 16 vCPUs (AMD EPYC, Intel Xeon)."]}